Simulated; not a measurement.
{"material": "amorphous In₈₈W₁₂ oxide", "family": "amorphous oxide semiconductors", "design": {"base": "In", "second": "W", "second_percent": 12, "third": null, "third_percent": 0, "fourth": null, "fourth_percent": 0}, "nominal_atomic_percent": {"In": 32.84, "O": 62.69, "W": 4.48}, "method": "One cell of this glass, which learned potentials quenched from the melt and DFT then relaxed. One cell's values scatter about the glass's. Springs kept the hot anions from pairing. So fast a quench leaves more disorder than a real glass has, and the composition may really crystallise or unmix. VASP then calculated the cells in r²SCAN+rVV10 at one k-point, without spin. A cell counts as relaxed if no force is over 0.15 eV/Å. A learned potential proposes how the ions follow a strain or a field, and directions in which it slides are pinned. That can leave one cell's modulus a fifth too high. The moduli are Voigt's averages, an upper bound. Neighbours are counted within 1.32 times the cation's usual distance to its three nearest anions, and their means are over the cations. The mean bond length averages each kind of bond's median. The formation energy is from the elements' crystals and molecules, whose runs had their own cutoff and k-meshes, with no correction. The electrons' responses are plain r²SCAN's. ε∞ is from our DFT code, by perturbation theory on a 3×3×3 mesh, with the cells as VASP had relaxed them. The ions' part of κ is VASP's, with Born charges from a finite field at one k-point. The spectrum is VASP's, of independent electrons on a 3×3×3 mesh, with the empty bands raised by HSE06's shift. Tauc's line is fitted where α is 30,000 to 200,000 per cm, and no gap is given where it ends well below the cells' lowest transitions. The index is at 633 nm, from our DFT code's ε∞, with that spectrum's dispersion.", "check_against_measurements": {"summary": "Against measurements on dense films and bulk glasses of oxides and oxynitrides, this method's mean error, and its root-mean-square error in a change, were: density 1% low and 5% (45 cases); Young's modulus 18% low and 21% (29 cases); index 1% high and 3% (34 cases); dielectric constant κ 3% low and 37% (76 cases); Tauc gap 13% low and 23% (31 cases, and 1 with no value). Over amorphous materials of all sorts, they were 1% high and 2% for 50 bond lengths, and 1% high and 13% for 53 coordination numbers. No formation energy or thermal conductivity was compared. Those cases had ε∞ from VASP's finite field at one k-point, so the index and κ with our DFT code's ε∞ haven't been compared with measurements.", "properties": {"density": {"bar": "met", "least_change_taken_as_resolved": "12%"}, "Young's modulus": {"bar": "missed, with an error in a change of 21% (23% among films), against a bar of 11% and 64% for predicting no change", "least_change_taken_as_resolved": "26%"}, "refractive index": {"bar": "missed, with an error in a change of 4.1% among films, against a bar of 3.5% and 19% for predicting no change", "least_change_taken_as_resolved": "7%"}, "dielectric constant κ": {"bar": "missed, with an error in a change of 37% (45% among films), against a bar of 15% and 90% for predicting no change", "least_change_taken_as_resolved": "57%"}, "mean bond length": {"bar": "missed, with an error in a change of 2.7% among films, against a bar of 2% and 22% for predicting no change", "least_change_taken_as_resolved": "4%"}, "mean coordination number": {"bar": "missed, with an error in a change of 13% (15% among films), against a bar of 10% and 69% for predicting no change", "least_change_taken_as_resolved": "17%"}}}, "atoms_in_the_cell": {"In": 32, "O": 60, "W": 4}, "density_g_per_cm3": 7.085, "mean_coordination": 5.694, "mean_bond_length_angstrom": 2.129, "formation_energy_ev_per_atom": -1.871, "static_dielectric_constant": 23.488, "refractive_index": 2.191, "tauc_gap_ev": 2.799, "electronic_dielectric_constant": 4.545, "hse06_gap_between_levels_at_gamma_ev": 2.748, "failures": ["It gave no elastic constants. They came out unstable, which this method's noise can cause."], "structure_from_the_learned_potential": {"cubic_cell_side_angstrom": 10.831, "positions_angstrom": {"In": [[7.069, 0.078, 10.757], [10.062, 2.453, 0.135], [8.238, 6.8, 6.15], [5.808, 8.038, 8.279], [9.274, 1.092, 8.217], [0.306, 5.174, 7.162], [5.957, 2.114, 7.818], [2.609, 10.411, 3.724], [7.447, 2.798, 2.547], [8.197, 8.943, 3.128], [3.853, 10.772, 10.222], [5.052, 7.94, 5.086], [10.818, 9.296, 5.889], [2.894, 6.18, 0.879], [8.301, 6.001, 2.591], [8.466, 3.363, 5.675], [4.02, 4.939, 7.255], [2.644, 7.735, 8.762], [1.974, 2.746, 9.222], [0.943, 1.821, 5.746], [7.248, 10.441, 5.899], [1.006, 10.468, 8.855], [10.809, 5.634, 10.585], [9.984, 0.646, 3.245], [5.007, 3.079, 10.618], [4.677, 2.072, 4.936], [3.497, 10.462, 6.92], [2.788, 2.733, 1.996], [10.576, 3.904, 3.199], [5.824, 0.196, 2.643], [5.764, 7.821, 0.552], [8.994, 8.52, 8.908]], "O": [[3.641, 6.47, 4.36], [8.201, 10.162, 7.823], [3.578, 9.329, 5.165], [9.835, 7.829, 7.036], [10.463, 9.347, 10.101], [9.002, 10.149, 4.711], [1.099, 7.805, 4.689], [4.573, 6.795, 2.084], [2.259, 5.424, 6.185], [1.263, 6.038, 8.802], [2.885, 1.203, 5.575], [3.924, 1.053, 3.038], [10.822, 0.31, 7.028], [4.116, 7.092, 10.212], [5.545, 1.123, 9.563], [2.108, 9.078, 2.179], [5.24, 3.49, 6.408], [0.919, 3.198, 7.357], [5.277, 9.948, 0.834], [6.841, 5.775, 10.729], [0.216, 5.17, 4.87], [10.134, 8.513, 1.968], [7.304, 7.606, 1.849], [2.149, 9.52, 10.382], [1.321, 2.58, 3.343], [6.602, 3.721, 9.125], [9.443, 2.344, 2.087], [4.271, 9.376, 8.578], [0.32, 0.097, 1.448], [3.215, 1.845, 0.177], [8.464, 1.37, 10.09], [9.199, 4.098, 9.817], [7.857, 1.903, 6.923], [9.013, 4.935, 6.94], [6.617, 1.694, 4.119], [1.176, 7.213, 0.459], [6.443, 4.695, 2.229], [6.683, 8.335, 6.374], [2.756, 0.84, 8.508], [3.934, 4.367, 1.233], [7.05, 6.264, 7.992], [8.403, 4.235, 3.834], [9.987, 2.266, 4.779], [1.782, 5.603, 2.778], [4.277, 6.976, 7.269], [5.432, 0.551, 6.448], [0.219, 1.489, 9.456], [9.866, 5.124, 1.628], [1.004, 3.746, 0.097], [9.166, 6.554, 9.58], [3.79, 3.794, 8.966], [0.727, 10.71, 4.436], [4.187, 3.868, 3.77], [6.16, 1.956, 1.199], [6.084, 6.045, 4.453], [8.749, 7.209, 4.227], [7.916, 10.738, 1.995], [1.706, 9.077, 7.401], [7.024, 8.767, 9.871], [6.236, 9.485, 4.034]], "W": [[5.03, 5.347, 3.158], [1.776, 6.199, 4.495], [7.75, 5.187, 9.363], [0.674, 9.17, 1.035]]}}, "structure_relaxed_by_dft": {"cubic_cell_side_angstrom": 10.796, "positions_angstrom": {"In": [[7.076, 0.023, 10.712], [10.092, 2.336, 0.187], [8.166, 6.7, 6.103], [5.8, 8.009, 8.24], [9.241, 1.092, 8.196], [0.231, 5.193, 7.152], [5.833, 2.11, 7.805], [2.582, 10.442, 3.688], [7.427, 2.836, 2.515], [8.154, 8.933, 3.149], [3.851, 10.723, 10.189], [5.035, 7.965, 5.044], [10.744, 9.245, 5.863], [2.878, 6.218, 0.899], [8.284, 6.002, 2.58], [8.21, 3.27, 5.625], [4.047, 4.915, 7.159], [2.653, 7.677, 8.696], [1.99, 2.741, 9.159], [0.899, 1.839, 5.737], [7.223, 10.438, 5.923], [1.003, 10.423, 8.815], [0.004, 5.556, 10.587], [9.922, 0.651, 3.249], [5.01, 3.057, 10.604], [4.645, 2.095, 4.884], [3.462, 10.434, 6.876], [2.654, 2.822, 1.904], [10.498, 3.895, 3.27], [5.804, 0.231, 2.624], [5.761, 7.779, 0.54], [8.988, 8.424, 8.854]], "O": [[3.64, 6.481, 4.363], [8.24, 10.074, 7.801], [3.551, 9.338, 5.115], [9.832, 7.677, 6.98], [10.415, 9.313, 10.07], [8.963, 10.125, 4.734], [1.114, 7.805, 4.665], [4.546, 6.827, 2.093], [2.244, 5.408, 6.171], [1.298, 5.958, 8.809], [2.858, 1.263, 5.577], [3.918, 1.103, 3.012], [10.78, 0.3, 6.999], [4.116, 7.049, 10.172], [5.556, 1.078, 9.55], [2.098, 9.099, 2.155], [5.359, 3.531, 6.312], [0.909, 3.228, 7.34], [5.278, 9.902, 0.84], [6.904, 5.734, 10.683], [0.175, 5.207, 4.883], [10.082, 8.54, 1.992], [7.281, 7.602, 1.852], [2.141, 9.479, 10.344], [1.29, 2.571, 3.355], [6.632, 3.657, 9.099], [9.412, 2.361, 2.106], [4.262, 9.341, 8.531], [0.293, 0.154, 1.4], [3.222, 1.844, 0.166], [8.476, 1.315, 10.089], [9.235, 4.032, 9.829], [7.761, 1.797, 6.934], [8.885, 4.814, 6.94], [6.645, 1.779, 4.148], [1.132, 7.207, 0.487], [6.411, 4.715, 2.213], [6.668, 8.322, 6.34], [2.757, 0.83, 8.472], [3.93, 4.393, 1.202], [7.039, 6.258, 7.989], [8.347, 4.265, 3.841], [9.879, 2.274, 4.804], [1.801, 5.558, 2.778], [4.26, 6.949, 7.234], [5.372, 0.565, 6.405], [0.246, 1.493, 9.402], [9.87, 5.126, 1.665], [1.082, 3.678, 0.189], [9.217, 6.468, 9.49], [3.889, 3.641, 8.804], [0.705, 10.69, 4.422], [4.136, 3.894, 3.759], [6.154, 1.953, 1.202], [6.085, 6.044, 4.457], [8.73, 7.205, 4.221], [7.914, 10.729, 2.013], [1.68, 9.019, 7.364], [7.029, 8.714, 9.841], [6.21, 9.507, 4.025]], "W": [[5.003, 5.364, 3.159], [1.768, 6.183, 4.494], [7.782, 5.111, 9.303], [0.651, 9.163, 1.019]]}}, "run_times": ["melt and quench on the learned potential PET-MAD-S 1.6, 2 runs (100 atoms): 2,614 to 3,240 s each on 16 vCPUs (AMD EPYC, Intel Xeon).", "r²SCAN response to a field in our DFT code, 4 runs (96 to 101 atoms): 29 to 34 s each on one H100."]}